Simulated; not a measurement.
{"formula": "Ba2PrRuO6", "space_group": "Fm-3m", "property": "magnetic ground state among collinear orders", "method": {"name": "r²SCAN", "program": "our DFT code", "known_error": "On insulators without a U in our tests, it told rightly whether a magnet has a net moment or is an antiferromagnet in 124 of 135, missed measured ordered moments by 0.4 μB on average, and gave an order to 9 of 22 that really have none. Its competing phases and elements may have used one too. Put on one zero, their energies agreed within 0.13 meV per atom in nine of ten, but about one magnetic run in fifty ended in another state."}, "notes": ["The moments are spins alone, and a site's is that within a sphere whose radius is about 0.4 of its atom's shortest bond. That holds only a third to three quarters of a 4d or 5d ion's spin.", "Pr is calculated as trivalent, with its 4f electrons held in the core, so their moment and levels are left out. Its PAW file is pslibrary's, regenerated with an added f projector that was set by agreement with VASP.", "Pr's filled 4f level can really lie above the anions' bands, and narrow the gap greatly."], "caution": "Some of these results are doubtful; see the notes after them.", "values": {"magnetic_order_without_4f_moments": "antiferromagnetic", "kind_of_order_is_decided_in_this_method": true, "net_moment_without_4f_moments_μB_per_formula_unit": 0.0, "site_moments_without_4f_moments_μB": {"Ru": [1.59, -1.59], "O": [0.1, -0.1]}, "list_of_orders": [{"order": "the ground state's order (spins opposed in 2/3 of the Ru–Ru pairs at 6.05 Å)", "energy_meV_per_magnetic_atom": -45}, {"order": "spins opposed in half of the Ru–Ru pairs at 6.05 Å", "energy_meV_per_magnetic_atom": -36}, {"order": "parallel spins", "energy_meV_per_magnetic_atom": 0}, {"order": "no moments", "energy_meV_per_magnetic_atom": 970}]}, "structure": {"cell": {"a": 8.554}, "sites": [["Ba", "8c", 0.25, 0.25, 0.25], ["Pr", "4a", 0, 0, 0], ["Ru", "4b", 0.5, 0.5, 0.5], ["O", "24e", 0.2719, 0, 0]], "relaxed_in": "r²SCAN", "starting_structure": "a calculated one from the Materials Project"}, "ground_state": {"method": "r²SCAN", "program": "our DFT code", "energy_above_hull_meV_per_atom": 0}, "notes_on_the_results": {"notes": ["By their coarse meshes of k-points, the list's energies can be several meV off.", "Spins are opposed in 2/3 of the Ru–Ru pairs at 6.05 Å and in none at 8.55 Å. The spins form alternating (100) layers, 4.3 Å apart. With its spins parallel, the net moment is 3.00 μB per formula unit, which counts the spin outside the spheres too.", "This is the lowest state found from four collinear starts. The list's distances and energies, per Ru, are from rougher runs with fewer k-points, on the structure relaxed from parallel spins. With the full k-points, and relaxed only where that promised a gain, this state lies 45 meV per Ru below parallel spins. Relaxing this order promised next to no gain, so its structure is the one to which the parallel start relaxed. In the list, the state at +970 is a metal.", "Without a U, the gap in r²SCAN of a compound with moments on an open d shell can be several times too narrow.", "The ground state leaves out spin–orbit coupling, which is strong on Ru, and can change or remove the moments, and with them the order and any gap."]}}